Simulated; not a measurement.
{"title": "Hydrogen abstraction by a radical, on β-Si₃N₄(0001) with 6.0 NH₂ and 6.0 NH per nm²: first SiH(NMe₂)₃ binds at N–H and loses NMe₂ as HNMe₂; and in this step the radical N takes a hydrogen from the grafted group's central atom", "sort": "hydrogen abstraction by a radical", "process": "Steps of this sort occur in a plasma's half-cycle of atomic layer deposition. These molecules and this surface are one of many combinations that were calculated for comparison, and need not be a working process.", "equation": "N–SiH(NMe₂)₂* + N → N–Si(NMe₂)₂* + NH", "notation": "A star marks what is bound to the surface. The atoms before a grafted atom count the surface's hydrogens that its ligands have taken, and it may be bonded to more. NMe₂ is dimethylamido.", "surface": "β-Si₃N₄(0001) with 6.0 NH₂ and 6.0 NH per nm², carrying the product of N–H* + SiH(NMe₂)₃ → N–SiH(NMe₂)₂* + HNMe₂. Its Si atom is bonded to one NH of the face's own", "molecules": ["SiH(NMe₂)₃, tris(dimethylamino)silane (3DMAS)", "N, nitrogen atom"], "series": [{"series": "on β-Si₃N₄(0001) with 6.0 NH₂ and 6.0 NH per nm²: first SiH(NMe₂)₃ binds at N–H and loses NMe₂ as HNMe₂; and in this step the radical R takes a hydrogen from the grafted group's central atom", "what_changes": "the radical R", "here": "N"}], "method": {"slab": "The slab was cut from the bulk crystal, with five atomic planes. Its lowest layers are held at the bulk's places, and their cut bonds are capped with H. Its top was annealed with the learned potential PET-MAD-S 1.6, and r²SCAN+rVV10 then chose among several forms. The cell has r²SCAN+rVV10's own lattice constants. The crystal's own narrow channels run straight through the slab, to its held back. For this record DFT relaxed all but the 60 held atoms of the slab's 178 (Si₄₆C₄H₅₇N₇₁), in a periodic cell of 13.16 by 13.16 Å at 120° (1.50 nm²) that is 25 Å high. Any DFT that went into making the slab beforehand, as for its lattice constants, was done in our DFT code, another plane-wave PAW code.", "dft": "Plane-wave PAW DFT in VASP 6.6.1, with a cutoff of 500 eV, the Γ point alone, Gaussian smearing of 0.01 eV and a dipole correction. Each gas is one molecule in a box, at the same cutoff. The PAW datasets are VASP's C_GW_new, H_GW, N_GW_new and Si, whose projectors are applied in real space on slabs. Structures were converged on r²SCAN+rVV10's own forces, to 0.03 eV/Å unless a doubt says otherwise, by our optimiser, in which a learned potential only chooses the next point. Each energy is then a single point from a fresh start, with its total moment held at a whole number. Where a closed shell on a slab had orbitals that polarise easily, or a narrow gap, a start with opposed moments was tried too, and a triplet if that won, if the gap was narrow or, in r²SCAN+rVV10, if one atom had filled and empty levels close together. A molecule with a small gap was tried at other total moments. Other methods began from r²SCAN+rVV10's moments, and on a slab kept an open shell's total. The lowest state is given, and that search can miss a lower one. The values in HSE06-D3(BJ), rev-vdW-DF2 and RPBE are such single points on r²SCAN+rVV10's structures, and not those methods' own minima or saddles. RPBE has no dispersion term, so can put a state that dispersion binds, as it does a large adsorbed molecule, far too high. Short launches in RPBE start each run, seed its spins, and print the charges of r²SCAN+rVV10's orbitals, which they then hold still. Their energies and forces, of which VASP can warn, aren't used.", "search": "The radical was set down by rule at the most open site, and the path was sought in DFT from there, with no wider search. Each saddle has a negative curvature in DFT, and was followed down on both sides. Another path, or another reaction altogether, may exist.", "clusters": "A value “on a cluster” is the slab's in HSE06-D3(BJ), plus the named method's less HSE06-D3(BJ)'s on H7N4Si, which is cut from each structure around the reacting atoms, with H on its 5 cut bonds. A gas is its own cluster. Those runs are PySCF's, all-electron and scalar-relativistic (X2C), with density fitting and no counterpoise correction. The functionals are in x2c-TZVPPall with added diffuse functions, and the VV10 and rVV10 terms are evaluated on densities that were converged without them. CCSD(T) is on restricted Hartree–Fock orbitals in x2c-TZVPPall, with a frozen core, and without the empty natural orbitals that MP2 and HSE06 hardly fill. MP2 adds those orbitals and the step to x2c-QZVPPall with diffuse functions, without extrapolating. Whatever the cluster leaves out, such as most of a molecule's binding by dispersion, stays the hybrid's. In six other cases, ωB97M-V's values on a cluster lay a mean 0.07 eV (6%) from its values on the whole slab in our DFT code, mostly binding more, and 0.19 eV (25%) for one adsorption.", "zero_point_terms": "They are harmonic, from the vibrations of 7 atoms at and around the reacting bonds, with all the others held. Each is for r²SCAN+rVV10's own states, and needn't suit a method whose value is between others. DFT's are from central differences of 0.03 Å, which soften the turning of an X–H, so that a free H₂'s or HF's reads up to about 200i cm⁻¹. "}, "known_errors": ["This sort of step hasn't been checked against measurements. Where 17 of our saddles' energies from the gas were set against experiments, mostly for small molecules on silicon and metals, r²SCAN+rVV10 was off by 0.38 eV on average (70% of their mean size), and too low in 16. On the same structures the error was 0.30 eV (55%) in rev-vdW-DF2, 0.28 eV (51%) in RPBE. These checks, and any counts of repeated searches, are from calculations in our DFT code, another code. On our DFT code's structures for 81 cases, VASP's barriers and energies differed from that code's by a mean 0.016 eV in r²SCAN+rVV10 (1.4% of their mean size), by 0.009 eV or less in HSE06-D3(BJ) and RPBE (under 1%), and by 0.031 eV in rev-vdW-DF2 (3%). In the 38 quickest of 64 cases that were repeated whole, r²SCAN+rVV10's values differed by a median 0.013 eV (1%). But three of those searches ended with another path or site, and had values up to fourfold, or 1.5 eV, apart.", "In our DFT code, a finer k-mesh moved barriers and reaction energies by under 0.01 eV on average (under 1%), and by 0.17 eV at most.", "Energies are electronic ones, extrapolated to no smearing, with no zero-point, thermal or entropy terms and no spin–orbit coupling. They hold for this slab and coverage, and the slab's size wasn't varied for this case."], "reacting_bonds": {"site_and_mechanism": "from a SiH bonded to three N", "bonds_to_form": ["N179–H160"], "bonds_to_break": ["Si159–H160"]}, "outcome": "One saddle was found on the path. The path's largest rise is from the path's start to the products apart.", "values": [{"quantity": "barrier", "definition": "The energy of the saddle less that of the path's start.", "eV": {"r²SCAN+rVV10": 0.45, "CCSD(T) on a cluster": null, "HSE06-D3(BJ)": 0.48, "rev-vdW-DF2": 0.3, "RPBE": 0.27, "ωB97M-V on a cluster": null}, "agreement": "The slab's 3 methods with dispersion span 0.18 eV, or 40% of r²SCAN+rVV10's value.", "zero_point_term_to_add_eV": {"r²SCAN+rVV10": -0.12}}, {"quantity": "saddle's energy from the gas", "definition": "The energy of the saddle less that of the reactants apart. It's negative where the saddle lies below the gas's level.", "eV": {"r²SCAN+rVV10": 0.32, "CCSD(T) on a cluster": null, "HSE06-D3(BJ)": 0.39, "rev-vdW-DF2": 0.14, "RPBE": 0.31, "ωB97M-V on a cluster": null}, "agreement": "The slab's 3 methods with dispersion agree on the sign, and span 0.25 eV, or 78% of r²SCAN+rVV10's value. RPBE, without dispersion, has the same sign as r²SCAN+rVV10.", "zero_point_term_to_add_eV": {"r²SCAN+rVV10": -0.11}}, {"quantity": "reverse barrier", "definition": "The energy of the saddle less that of the path's end.", "eV": {"r²SCAN+rVV10": 0.13, "CCSD(T) on a cluster": null, "HSE06-D3(BJ)": 0.2, "rev-vdW-DF2": 0.09, "RPBE": 0.22, "ωB97M-V on a cluster": null}, "agreement": "The slab's 3 methods with dispersion span 0.11 eV, or 85% of r²SCAN+rVV10's value.", "zero_point_term_to_add_eV": {"r²SCAN+rVV10": -0.1}}, {"quantity": "largest rise", "definition": "Each method's own largest rise from one state to a later one, between the reactants and the products, among the states that it calculated. In r²SCAN+rVV10 it's from the path's start to the products apart.", "eV": {"r²SCAN+rVV10": 0.56, "CCSD(T) on a cluster": null, "HSE06-D3(BJ)": 0.5, "rev-vdW-DF2": 0.45, "RPBE": 0.31, "ωB97M-V on a cluster": null}, "agreement": "The slab's 3 methods with dispersion span 0.11 eV, or 20% of r²SCAN+rVV10's value.", "zero_point_term_to_add_eV": {"r²SCAN+rVV10": -0.06}}, {"quantity": "adsorption energy", "definition": "The energy of the path's start less that of the reactants apart. It's negative where the gas binds, before it reacts. That state is only where the aimed path led, and no other place was searched.", "eV": {"r²SCAN+rVV10": -0.13, "CCSD(T) on a cluster": null, "HSE06-D3(BJ)": -0.09, "rev-vdW-DF2": -0.16, "RPBE": 0.05, "ωB97M-V on a cluster": null}, "agreement": "The slab's 3 methods with dispersion agree on the sign, and span 0.07 eV, or 54% of r²SCAN+rVV10's value. RPBE, without dispersion, has the opposite sign to r²SCAN+rVV10.", "zero_point_term_to_add_eV": {"r²SCAN+rVV10": 0.01}}, {"quantity": "reaction energy", "definition": "The energy of the products apart less that of the reactants apart. It's negative where the step releases energy. The surface after was relaxed from this path's end, and may not be in its lowest form.", "eV": {"r²SCAN+rVV10": 0.43, "CCSD(T) on a cluster": null, "HSE06-D3(BJ)": 0.41, "rev-vdW-DF2": 0.29, "RPBE": 0.09, "ωB97M-V on a cluster": null}, "agreement": "The slab's 3 methods with dispersion agree on the sign, and span 0.14 eV, or 33% of r²SCAN+rVV10's value. RPBE, without dispersion, has the same sign as r²SCAN+rVV10.", "zero_point_term_to_add_eV": {"r²SCAN+rVV10": -0.05}}, {"quantity": "reaction energy to the lowest product found", "definition": "The same equation's energy, to the lowest product of a separate search over sites and conformers, which a learned potential proposed and DFT relaxed. No path to that product was calculated. This case's series take this value. Its route or site, before it relaxed: from a SiH bonded to three N. In it Si159 is bonded to N134, N162 and N171.", "eV": {"r²SCAN+rVV10": 0.37, "HSE06-D3(BJ)": 0.36, "rev-vdW-DF2": 0.24, "RPBE": 0.09}, "agreement": "The slab's 3 methods with dispersion agree on the sign, and span 0.13 eV, or 35% of r²SCAN+rVV10's value. RPBE, without dispersion, has the same sign as r²SCAN+rVV10."}, {"quantity": "reaction energy before anything leaves", "definition": "The energy of the path's end less that of the reactants apart.", "eV": {"r²SCAN+rVV10": 0.19, "CCSD(T) on a cluster": null, "HSE06-D3(BJ)": 0.19, "rev-vdW-DF2": 0.05, "RPBE": 0.1, "ωB97M-V on a cluster": null}, "agreement": "The slab's 3 methods with dispersion agree on the sign, and span 0.14 eV, or 74% of r²SCAN+rVV10's value. RPBE, without dispersion, has the same sign as r²SCAN+rVV10.", "zero_point_term_to_add_eV": {"r²SCAN+rVV10": 0.0}}, {"quantity": "desorption energy of what leaves", "definition": "The energy of the products apart less that of the path's end. It includes the surface's relaxation afterwards, and no barrier to it was searched for.", "eV": {"r²SCAN+rVV10": 0.24, "CCSD(T) on a cluster": null, "HSE06-D3(BJ)": 0.21, "rev-vdW-DF2": 0.23, "RPBE": -0.01, "ωB97M-V on a cluster": null}, "agreement": "The slab's 3 methods with dispersion agree on the sign, and span 0.03 eV, or 12% of r²SCAN+rVV10's value.", "zero_point_term_to_add_eV": {"r²SCAN+rVV10": -0.05}}], "rate_constants": {"about": "log₁₀ of rates in s⁻¹ over one saddle at one site, by harmonic transition-state theory. Each takes its method's energies, and r²SCAN+rVV10's quantum vibrations of the atoms that the zero-point terms cover, with those under 50 cm⁻¹ raised to that. The spread is that of the methods with dispersion. It isn't the whole error, since tunnelling, other paths, anharmonic motion and the other atoms' entropy are left out. None is given where a barrier is too low for the theory, or from a molecule that the method binds by under 3kT. They haven't been checked against measurements, and aren't rates of growth or etching.", "tables": [{"of": "From the gas over the saddle. It's for a free site and an ideal gas at 1 Torr, and holds while adsorbed molecules mostly desorb again. None is given where they would mostly fill the site. The products lie above this saddle, so the whole step can be far slower.", "rates": [{"celsius": 100, "log10_per_second": {"r²SCAN+rVV10": 1.8, "HSE06-D3(BJ)": 0.8, "rev-vdW-DF2": 4.2, "RPBE": 1.9}, "spread_in_decades": 3.4}, {"celsius": 200, "log10_per_second": {"r²SCAN+rVV10": 2.5, "HSE06-D3(BJ)": 1.7, "rev-vdW-DF2": 4.4, "RPBE": 2.5}, "spread_in_decades": 2.7}, {"celsius": 300, "log10_per_second": {"r²SCAN+rVV10": 3.0, "HSE06-D3(BJ)": 2.3, "rev-vdW-DF2": 4.5, "RPBE": 3.0}, "spread_in_decades": 2.2}, {"celsius": 400, "log10_per_second": {"r²SCAN+rVV10": 3.3, "HSE06-D3(BJ)": 2.7, "rev-vdW-DF2": 4.6, "RPBE": 3.3}, "spread_in_decades": 1.9}]}, {"of": "From the path's start over the saddle. The molecule can desorb instead, so this doesn't rank gases by how readily they react. The products lie above this saddle, so the whole step can be far slower.", "rates": [{"celsius": 100, "log10_per_second": {"r²SCAN+rVV10": 7.8, "HSE06-D3(BJ)": null, "rev-vdW-DF2": 9.7, "RPBE": null}}, {"celsius": 200, "log10_per_second": {"r²SCAN+rVV10": null, "HSE06-D3(BJ)": null, "rev-vdW-DF2": 10.3, "RPBE": null}}, {"celsius": 300, "log10_per_second": {"r²SCAN+rVV10": null, "HSE06-D3(BJ)": null, "rev-vdW-DF2": 10.7, "RPBE": null}}]}, {"of": "Backwards from the path's end over the saddle. The molecule can desorb instead, so this doesn't rank gases by how readily they react.", "rates": [{"celsius": 100, "log10_per_second": {"r²SCAN+rVV10": null, "HSE06-D3(BJ)": 11.0, "rev-vdW-DF2": null, "RPBE": null}}, {"celsius": 200, "log10_per_second": {"r²SCAN+rVV10": null, "HSE06-D3(BJ)": 11.3, "rev-vdW-DF2": null, "RPBE": null}}, {"celsius": 300, "log10_per_second": {"r²SCAN+rVV10": null, "HSE06-D3(BJ)": 11.5, "rev-vdW-DF2": null, "RPBE": null}}]}]}, "notes": ["CCSD(T) on a cluster gave no energy for the arriving gas, the path's start, the saddle, the path's end and the leaving gas. A closed shell or a doublet on the cluster can't stand for the slab's spin.", "ωB97M-V on a cluster gave no energy for the arriving gas, the path's start, the saddle, the path's end and the leaving gas. A closed shell or a doublet on the cluster can't stand for the slab's spin.", "HSE06-D3(BJ)'s exact exchange is on VASP's coarser grid (PRECFOCK = Fast). "], "states": {"about": "All of these are r²SCAN+rVV10's, unless a key names another method. An atom's number is its place in the cell, and a bonded neighbour is any atom within about 1.3 times the sum of the covalent radii, which at a saddle can be a mere contact. Energies count from the surface before the step, with any arriving gas far away. An imaginary wavenumber is from DFT's curvature along a direction that the optimiser's model gave, so its size is roughly a lower limit. Stiff vibrations are the harmonic ones above 1300 cm⁻¹, of the atoms around the reacting bonds alone. An atom's moment is that within its Voronoi cell. A slab's gap and edges are those of the whole thin slab at its k-points, surface states and underside included, so they aren't the material's own. Where a molecule has no bound empty level, its LUMO is a state of its box. The dipole is the whole cell's, and is positive where its positive end is on top. Bader's charges are from VASP's smooth valence density, in basins that critic2 found, and in tests lay up to 0.23 e from those of our DFT code (about 6% of Si's, and 10% of H's). ", "in_order": [{"state": "the surface before the step", "is": "a minimum", "lengths_Å": {"Si159–H160": 1.49}, "stiff_vibrations_per_cm": [2146, 3296], "bonded_neighbours_Å": {"Si159": "H160 1.49, N134 1.71, N171 1.72, N162 1.72", "H160": "Si159 1.49"}, "bader_charges_e": {"Si159": 2.99, "H160": -0.68}, "gap_eV": {"r²SCAN+rVV10": 3.73, "HSE06-D3(BJ)": 4.17}, "band_edges_from_the_vacuum_eV": {"r²SCAN+rVV10": {"highest_filled": -4.39, "lowest_empty": -0.66}, "HSE06-D3(BJ)": {"highest_filled": -5.0, "lowest_empty": -0.83}}, "dipole_e_Å": 0.63}, {"state": "the arriving gas", "is": "an atom of N", "bonded_neighbours_Å": {"N179": "none"}, "bader_charges_e": {"N179": 0.0}, "moments_muB": {"molecule": 3.0, "N179": 3.0}}, {"state": "the path's start", "is": "a minimum", "energy_eV": -0.13, "lengths_Å": {"N179–H160": 3.09, "Si159–H160": 1.49}, "stiff_vibrations_per_cm": [2141, 3305], "bonded_neighbours_Å": {"Si159": "H160 1.49, N134 1.71, N171 1.72, N162 1.72", "H160": "Si159 1.49", "N179": "none"}, "bader_charges_e": {"Si159": 2.99, "H160": -0.68, "N179": -0.04}, "moments_muB": {"cell": 3.0, "N179": 2.87}, "gap_eV": {"r²SCAN+rVV10": 1.45, "HSE06-D3(BJ)": 2.48}, "dipole_e_Å": 0.59}, {"state": "the saddle", "is": "a saddle", "energy_eV": 0.32, "lengths_Å": {"N179–H160": 1.28, "Si159–H160": 1.8}, "angles_deg": {"Si159–H160–N179": 172}, "imaginary_wavenumber_per_cm": 1192, "stiff_vibrations_per_cm": [3235], "bonded_neighbours_Å": {"Si159": "N134 1.71, N171 1.72, N162 1.73, H160 1.80", "H160": "N179 1.28, Si159 1.80", "N179": "H160 1.28"}, "bader_charges_e": {"Si159": 2.55, "H160": 0.0, "N179": -0.32}, "moments_muB": {"cell": 3.0, "N179": 2.18, "H160": 0.25, "Si159": 0.22}, "gap_eV": {"r²SCAN+rVV10": 1.12, "HSE06-D3(BJ)": 2.15}, "dipole_e_Å": 0.55}, {"state": "the path's end", "is": "a minimum", "energy_eV": 0.19, "lengths_Å": {"N179–H160": 1.07, "Si159–H160": 2.47}, "stiff_vibrations_per_cm": [2719, 3253], "bonded_neighbours_Å": {"Si159": "N134 1.71, N171 1.73, N162 1.73", "H160": "N179 1.07", "N179": "H160 1.07"}, "bader_charges_e": {"Si159": 2.33, "H160": 0.33, "N179": -0.42}, "moments_muB": {"cell": 3.0, "N179": 1.87, "Si159": 0.44, "H160": 0.28, "N171": 0.12}, "gap_eV": {"r²SCAN+rVV10": 0.81, "HSE06-D3(BJ)": 1.74}, "dipole_e_Å": 0.53}, {"state": "the surface after the step", "is": "a minimum", "stiff_vibrations_per_cm": [3306], "bonded_neighbours_Å": {"Si159": "N134 1.72, N171 1.73, N162 1.73"}, "bader_charges_e": {"Si159": 2.28}, "moments_muB": {"cell": 1.0, "Si159": 0.57, "N171": 0.12}, "gap_eV": {"r²SCAN+rVV10": 2.09, "HSE06-D3(BJ)": 2.71}, "band_edges_from_the_vacuum_eV": {"r²SCAN+rVV10": {"highest_filled": -3.88, "lowest_empty": -1.79}, "HSE06-D3(BJ)": {"highest_filled": -4.31, "lowest_empty": -1.6}}, "dipole_e_Å": 0.66}, {"state": "the leaving gas", "is": "a molecule of NH", "lengths_Å": {"N179–H160": 1.04}, "stiff_vibrations_per_cm": [3245], "bonded_neighbours_Å": {"H160": "N179 1.04", "N179": "H160 1.04"}, "bader_charges_e": {"H160": 0.37, "N179": -0.37}, "moments_muB": {"molecule": 2.0, "N179": 1.85, "H160": 0.15}, "homo_lumo_gap_eV": {"r²SCAN+rVV10": 5.1, "HSE06-D3(BJ)": 6.36}}]}, "structures": {"about": "Positions in Å of the reacting groups and the atoms that hold them, with the vacuum along +z. The slab is periodic in its plane, so two bonded atoms may be printed a cell apart. The minima and saddles are r²SCAN+rVV10's.", "the path's start": "N134 2.00 8.94 14.43; Si159 1.78 9.37 16.07; H160 1.95 10.85 16.19; N162 0.23 9.10 16.77; N171 2.89 8.42 16.98; N179 2.35 13.91 16.40", "the saddle": "N134 2.00 8.91 14.42; Si159 1.78 9.31 16.07; H160 2.02 11.06 16.42; N162 0.22 9.03 16.77; N171 2.89 8.35 16.98; N179 2.20 12.26 16.83", "the path's end": "N134 1.99 8.92 14.42; Si159 1.76 9.37 16.06; H160 2.11 11.72 16.74; N162 0.20 9.11 16.76; N171 2.87 8.44 17.00; N179 2.20 12.74 17.07"}, "run_times": ["search for the lowest product with the learned potential PET-MAD and D3(BJ), 2 runs (179 to 188 atoms): 890 to 1,055 s each on 16 vCPUs (AMD EPYC).", "first guesses at the step's saddles with the learned potential PET-MAD and D3(BJ) (188 atoms): 1,557 s on 16 vCPUs (AMD EPYC).", "relaxations with a learned potential, and not DFT (178 atoms): 83 s on one shared H100.", "checks of the proposed structures with the learned potential PET-MAD and D3(BJ) (188 atoms): 131 s on 8 vCPUs (AMD EPYC).", "single points of a molecule or a capped cluster in HSE06-D3(BJ), ωB97M-V, r²SCAN+rVV10, in a triple-zeta basis, in PySCF, 2 runs (10 to 11 atoms): 33 to 71 s each on 8 vCPUs (AMD EPYC).", "CCSD(T) of a molecule or a capped cluster in a triple-zeta basis, with MP2 in a quadruple-zeta one, in PySCF (11 atoms): 33 s on 8 vCPUs (AMD EPYC).", "CCSD(T) of a molecule or a capped cluster in a triple-zeta basis, with MP2 in a quadruple-zeta one, in PySCF (10 atoms): 133 s on 16 vCPUs (AMD EPYC)."]}